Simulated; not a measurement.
{"formula": "BaLa2Cr2TiO9", "space_group": "Cmmm", "property": "electronic permittivity and Born charges", "method": {"name": "HSE06 perturbation theory, with the ions held, on the structure from r²SCAN+U (U = 1 eV on Cr and 1.4 eV on Ti), in its magnetic order", "program": "dft", "known_error": "In our tests of HSE06 on 15 magnetic insulators, beside four in which it gave no value or didn't finish, the electronic permittivity was typically 6% from the measured one, and no crystal's mean error was much over 10%, except in two compounds of Eu, whose values were 20 and 51% too high."}, "notes": ["The indices and the reflectance, at normal incidence, hold well below the gap and above the vibrations, and the polarisability is by Clausius and Mossotti's relation. A single permittivity is a mean over directions, and the single index and the reflectance follow from the mean electronic permittivity. The principal indices are listed lowest first, and the birefringence is their spread.", "Tensors have x along a and y in the plane of a and b, and a Born tensor is that of the atom at its site's listed position, with a row for each direction of the field. An element's sites are numbered in the structure's order.", "The structure's stability wasn't tested in HSE06.", "The remaining notes are on the crystal's structure and ground state.", "In our tests on oxides, the gap in r²SCAN with a U missed measured ones by 0.5 eV on average, and was about as often too wide as too narrow.", "r²SCAN+U can choose the wrong magnetic order, or give one to a crystal that really has none."], "structure": {"cell": {"a": 5.571, "b": 16.546, "c": 3.916}, "sites": [["Ba", "2a", 0, 0, 0], ["La", "4i", 0, 0.329, 0], ["Cr", "4j", 0, 0.1672, 0.5], ["Ti", "2c", 0.5, 0, 0.5], ["O", "2b", 0.5, 0, 0], ["O", "4f", 0.25, 0.25, 0.5], ["O", "4i", 0, 0.1738, 0], ["O", "8q", 0.2375, 0.4135, 0.5]], "relaxed_in": "r²SCAN+U (U = 1 eV on Cr and 1.4 eV on Ti)", "starting_structure": "a calculated one from the Materials Project"}, "values": {"electronic_permittivity": 5.2, "refractive_index": 2.28, "principal_refractive_indices": [2.27, 2.271, 2.297], "birefringence": 0.026, "reflectance_below_the_gap": 0.152, "electronic_polarisability_Å3_per_formula_unit": 25.1, "electronic_permittivity_tensor": [[5.15, 0, 0], [0, 5.28, 0], [0, 0, 5.16]], "born_charges_e": [{"site": "Ba", "mean": 2.86, "tensor": [[3.06, 0, 0], [0, 2.74, 0], [0, 0, 2.79]]}, {"site": "La", "mean": 4.36, "tensor": [[4.15, 0, 0], [0, 4.54, 0], [0, 0, 4.41]]}, {"site": "Cr", "mean": 3.57, "tensor": [[3.75, 0, 0], [0, 3.43, 0], [0, 0, 3.53]]}, {"site": "Ti", "mean": 6.3, "tensor": [[5.71, 0, 0], [0, 6.76, 0], [0, 0, 6.43]]}, {"site": "O1", "mean": -3.09, "tensor": [[-1.95, 0, 0], [0, -2.18, 0], [0, 0, -5.15]]}, {"site": "O2", "mean": -2.69, "tensor": [[-3.0, -0.71, 0], [-0.74, -2.85, 0], [0, 0, -2.22]]}, {"site": "O3", "mean": -2.63, "tensor": [[-2.15, 0, 0], [0, -2.16, 0], [0, 0, -3.59]]}, {"site": "O4", "mean": -2.82, "tensor": [[-3.08, 1.18, 0], [1.08, -3.31, 0], [0, 0, -2.08]]}]}, "ground_state": {"method": "r²SCAN+U", "program": "dft", "energy_above_hull_meV_per_atom": 19, "magnetic_order": "antiferromagnetic"}, "run_times": {"this_property": ["HSE06 single point (30 atoms, 24 k-points, spin-polarised): 67 s on 16 vCPUs (AMD EPYC).", "HSE06 DFPT permittivity and Born charges with their ground state (30 atoms, 24 k-points, further k-points of its own for the field's response, spin-polarised): 12 min on 32 vCPUs (AMD EPYC).", "Together these used 6.6 vCPU-hours."]}}